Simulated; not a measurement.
{"formula": "La3Al4Ge2", "space_group": "C2/m", "property": "orbital make-up of the electronic states", "method": {"name": "r²SCAN, with Löwdin's projections of the states", "program": "our DFT code", "known_error": "In our tests on 61 crystals, our DFT code and VASP agreed within 0.05 eV on a centre and 1 point on a share nine times in ten, but another choice of orbitals often changes a share by 10 to 60% of itself, and typically moves a centre by 0.1 eV, or by 0.3 for an early metal's d and 0.7 for a metal's p."}, "notes": ["Our DFT code projects the states on free atoms' orbitals, made orthogonal by Löwdin's method, and our own script averages over energy, so counts and shares are approximate.", "A shell's centre is the mean energy of the middle 80% of its filled states, over all its element's atoms, and its marks are the means around their 10% and 90% points. Its count includes its share of the bonds, so a formally empty shell has one too.", "Energies are from the Fermi level, and states are counted down to −12 eV, or −17 for La 5d, Al 3p, Ge 4s and Ge 4p. A shell may have gaps between its marks, so its centre is a mean and needn't be a level. Weight in a distant band can pull a mark far out, and the centre too.", "Densities of states are of both spins, and are converged to about 5%, except beside narrow peaks and in dips. Those at the Fermi level are averaged over about 0.1 eV, so beside a steep edge they take in its tail.", "The rest of the states lies in shells that aren't named, such as most elements' outer s, or in no orbital, as between the atoms. Most metals' empty p shells aren't projected on, so their neighbours' counts and shares take in part of that weight.", "The d shell of La is wide enough to take in part of the neighbours' states, so its weight in the filled states and at the Fermi level can be too high.", "The f shell of La is empty in the free atom, so its count is mixed in from other states, and its weight in the filled states and at the Fermi level depends much on the projection."], "structure": {"cell": {"a": 11.689, "b": 4.332, "c": 8.749, "beta": 99.17}, "sites": [["La", "2a", 0, 0, 0], ["La", "4i", 0.3326, 0, 0.3348], ["Al", "4i", 0.0501, 0, 0.3829], ["Al", "4i", 0.274, 0, 0.94], ["Ge", "4i", 0.3868, 0, 0.7205]], "relaxed_in": "r²SCAN", "starting_structure": "a calculated one from the Alexandria database"}, "values": {"filled_shells": {"La 5d": {"electrons_per_atom": 2.2, "centre_eV": -1.79, "lower_mark_eV": -6.2, "upper_mark_eV": -0.3}, "La 4f": {"electrons_per_atom": 0.1, "centre_eV": -1.69, "lower_mark_eV": -4.9, "upper_mark_eV": -0.2}, "Al 3p": {"electrons_per_atom": 2.1, "centre_eV": -2.56, "lower_mark_eV": -7.3, "upper_mark_eV": -0.7}, "Ge 4s": {"electrons_per_atom": 1.2, "centre_eV": -9.2, "lower_mark_eV": -9.8, "upper_mark_eV": -5.8}, "Ge 4p": {"electrons_per_atom": 3.0, "centre_eV": -2.89, "lower_mark_eV": -5.8, "upper_mark_eV": -1.4}}, "states_at_the_fermi_level_per_eV_per_atom": 0.33, "mean_states_per_eV_per_atom_in_ranges_from_the_fermi_level": {"−1.5 to 0 eV": 0.57, "−0.3 to 0 eV": 0.41, "0 to 0.3 eV": 0.25, "0 to 1.5 eV": 0.53}, "shares_at_the_fermi_level_percent": {"La 5d": 62, "Al 3p": 21, "Ge 4p": 6, "La 4f": 6, "Ge 4s": 1, "the rest": 5}, "states_at_the_fermi_level_per_eV_per_atom_of_its_element": {"La 5d": 0.62, "La 4f": 0.056, "Al 3p": 0.15, "Ge 4s": 0.012, "Ge 4p": 0.091}}, "ground_state": {"method": "r²SCAN", "program": "our DFT code", "energy_above_hull_meV_per_atom": 7, "magnetic_order": "none"}, "notes_on_the_results": {"notes": ["Within 1.5 eV of the Fermi level the density of states, per eV and atom and averaged over about 0.1 eV, is highest (0.90) at −0.90 eV. It stays above half of that from −1.38 to −0.23 eV. Within 1.5 eV of the Fermi level it is lowest (0.19) at +0.35 eV."]}, "run_times": {"this_property": ["Our DFT code, r²SCAN single point with density of states (9 atoms, 324 k-points, 2,048-point k-mesh for the density of states): 38 s on 16 vCPUs (AMD EPYC)."]}}